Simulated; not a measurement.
{"formula": "Al2SiO5", "space_group": "Pnnm", "property": "doping limits", "method": {"name": "r²SCAN supercells of the charged native defects, at one k-point, corrected for their size, and set against HSE06's band edges", "program": "VASP 6.6.1, with our DFT code for the band edges and the permittivity, and pydefect 0.10.1 for the correction", "known_error": "Where two crystals' limits differed by 0.75 eV or more, the one with the lower value had reached the higher measured carrier density in 26 of 26 p-type pairs, mostly against three oxides, and 36 of 47 n-type ones, and in wide gaps the limits can be too hopeful by 0.7 eV or more."}, "notes": ["The limits are from vacancies of Al, Si and O; the vacancy of a whole SiO₄ ion; interstitial Al, Si and O; the antisites O on Al, O on Si, Al on O, Si on O, Si on Al and Al on Si. Of the sites of O, only three were calculated. Net charges are in brackets, with any spin. With its electrons paired, each is taken at its usual charges, or, if it has none, at growing charges of both signs, up to one that is too great for it, and beyond 4 only as far as its ions' full charges lead. Unpaired electrons are tried where one of those states has a level for them. A listed state needn't be the defect's stable one anywhere in the gap, and at a high charge may include carriers that the host traps beside it. No molecular ion was calculated as an interstitial. The supercell has 64 atoms, and its images lie 9.6 Å apart. There, at one mean-value k-point, away from Γ, VASP relaxed 142 defect structures with PBEsol, and then, with r²SCAN, each defect's best at each charge that it held. A relaxation stops, often at its first step in the second functional, once it is predicted to gain under 4 meV more in the first or 8 meV in the second, and that gain is counted. One that runs out of steps may have up to 50 meV left. The size correction (after Kumagai and Oba) uses a static permittivity of 5.4 to 8.6 by axis.", "A limit is the Fermi level at which the first of these native defects costs nothing, and says nothing of whether a dopant dissolves or is shallow.", "The remaining notes are on the crystal's structure and ground state.", "The gap in r²SCAN is typically 20 to 30% too narrow, by our tests."], "caution": "Some of these results are doubtful; see the notes after them.", "values": {"host_band_gap_eV": 6.83, "p_type_limit_above_valence_band_eV": 1.55, "n_type_limit_below_conduction_band_eV": 1.6, "growth_for_these_limits": "the best for each doping", "are_only_lower_bounds": true}, "structure": {"cell": {"a": 7.791, "b": 7.897, "c": 5.558}, "sites": [["Al", "4e", 0, 0, 0.2418], ["Al", "4g", 0.1297, 0.3612, 0], ["Si", "4g", 0.2462, 0.7484, 0], ["O", "4g", 0.0773, 0.1371, 0], ["O", "4g", 0.1029, 0.5999, 0], ["O", "4g", 0.4247, 0.6376, 0], ["O", "8h", 0.2298, 0.8666, 0.2396]], "relaxed_in": "r²SCAN", "starting_structure": "a measured one from the Crystallography Open Database"}, "ground_state": {"method": "r²SCAN", "program": "our DFT code", "energy_above_hull_meV_per_atom": 0, "magnetic_order": "none"}, "notes_on_the_results": {"notes": ["Aligned by the mean electrostatic potential, HSE06's valence-band top lies 0.91 eV below r²SCAN's, and its conduction-band bottom 0.24 eV above r²SCAN's, whose gap is 5.68 eV with the supercell's settings. The chemical potentials are bounded by the crystal's competing phases, calculated in our DFT code with r²SCAN at 0 K, and by O₂ at 1000 K and 1 bar, with free energies from CODATA and the NIST-JANAF tables. Any lower form of its own formula is ignored.", "p-type limit: 1.55 eV, counted from the valence-band top into the gap. With the Fermi level there, Si on Al (+) costs nothing. This is in the growth that favours p-type doping most, with chemical potentials, counted from the elements at 0 K, of −6.62 eV for Al, −6.90 eV for Si and −1.10 eV for O, in equilibrium with O₂ gas at 1000 K and 1 bar and solid Al₂O₃ from the Materials Project.", "In that growth, with the Fermi level at the valence-band top, the formation energies, in the order in which the donors would pin it, are −1.55 eV for Si on Al (+), −1.76 eV for the O vacancy (2+), −0.75 eV for interstitial Al (3+), −0.58 eV for the SiO₄ vacancy (4+), −0.11 eV for interstitial Si (4+), 0.10 eV for Al on O (5+), 1.02 eV for Si on O (6+), 1.97 eV for Si on O (5+, spin 1/2), 1.68 eV for Al on O (4+, spin 1/2), 2.63 eV for Si on O (4+), 2.01 eV for interstitial Si (3+, spin 1/2), 2.31 eV for the SiO₄ vacancy (3+, spin 1/2), 1.60 eV for interstitial Al (2+, spin 1/2), 4.21 eV for Al on O (3+), 1.74 eV for the O vacancy (+, spin 1/2), 5.41 eV for O on Si (3+, spin 1/2), 5.72 eV for Si on O (3+, spin 1/2), 5.53 eV for O on Si (2+), 6.35 eV for Al on O (2+, spin 1/2), 7.91 eV for Si on O (2+), 6.42 eV for O on Si (+, spin 1/2), 6.97 eV for O on Al (+), 10.14 eV for Al on O (+) and 12.27 eV for Si on O (+, spin 1/2). Si on Al (+) has 5 O at 1.69 to 1.84 Å, where Al had 5 O at 1.82 to 1.90 Å.", "n-type limit: 1.60 eV, counted from the conduction-band bottom into the gap. With the Fermi level there, Al on Si (−) costs nothing. This is in the growth that favours n-type doping most, with chemical potentials, counted from the elements at 0 K, of −1.49 eV for Al, 0.00 eV for Si and −4.53 eV for O, in equilibrium with elemental Si and solid SiO₂ from the Materials Project.", "In that growth, with the Fermi level at the conduction-band bottom, the formation energies, in the order in which the acceptors would pin it, are −1.60 eV for Al on Si (−), −1.18 eV for the Al vacancy (3−), −0.60 eV for interstitial O (2−), 1.55 eV for O on Al (5−), 2.08 eV for the Si vacancy (4−), 2.70 eV for O on Al (4−, spin 1/2), 2.16 eV for the Al vacancy (2−, spin 1/2), 2.43 eV for Si on O (2−), 6.14 eV for O on Si (5−, spin 1/2), 3.91 eV for the Si vacancy (3−, spin 1/2), 4.79 eV for O on Al (3−), 7.29 eV for O on Si (4−), 7.48 eV for Si on O (4−), 5.91 eV for Al on O (3−), 6.15 eV for Si on O (3−, spin 1/2), 2.31 eV for interstitial O (−, spin 1/2), 9.00 eV for O on Si (3−, spin 1/2), 6.04 eV for Al on O (2−, spin 1/2), 3.81 eV for Si on O (−, spin 1/2), 8.05 eV for O on Al (2−, spin 1/2), 11.64 eV for O on Si (2−), 6.15 eV for Al on O (−), 11.48 eV for O on Al (−) and 14.65 eV for O on Si (−, spin 1/2). Where a defect costs more at a greater charge, by these energies it never takes that charge with the Fermi level in the gap. For a lower form of O on Al (5−) there is only a rough estimate from PBEsol, by which it would pin the Fermi level later. Al on Si (−) has 4 O at 1.71 to 1.75 Å, where Si had 4 O at 1.63 Å.", "HSE06 often falls short in a gap this wide. DD-RSH-CAM, a hybrid whose exact exchange follows the crystal's screening in r²SCAN, puts the band edges 9.4 eV apart, by our DFT code and without spin–orbit coupling. In oxides that is often 0.5 eV or more too wide. With its edges in place of HSE06's, the same defects would give a p-type limit of 3.42 eV and an n-type limit of 2.30 eV. That can't be trusted across so large a difference, but the limits from HSE06 are probably too hopeful.", "O on Al (3+), O on Al (2+), O on Si (4+) and Si on O (7+) are left out, since each doesn't hold that charge here, and takes electrons from the valence band or from distant atoms. O on Si (6−) is left out, since it doesn't hold that charge here, and gives electrons to the conduction band or to distant atoms. Whether a defect holds a charge was tested only in PBEsol or r²SCAN, so a state that is left out might be held with the Fermi level between r²SCAN's band edge and HSE06's.", "Another form of this crystal is 2 meV per atom lower, so this one may be unstable to a distortion that this supercell can't hold."]}, "run_times": {"this_property": ["Our DFT code, r²SCAN single point (32 atoms, 24 k-points): 11 s on 4 vCPUs (AMD EPYC).", "Our DFT code, HSE06 single point (32 atoms, 16 k-points): 43 s on 16 vCPUs (AMD EPYC).", "Our DFT code, r²SCAN single point with band energies (32 atoms, 54 k-points, bands at 4 k-points): 16 s on 4 vCPUs (AMD EPYC).", "Our DFT code, r²SCAN DFPT Γ-point phonons, permittivity and Born charges with their ground state (32 atoms, 24 k-points, further k-points of its own for the field's response): 50 s on 16 vCPUs (AMD EPYC).", "pydefect, finite-size charge corrections, 190 runs: 2 to 4 s each on 4 vCPUs, summing to 7.7 min.", "Our DFT code, r²SCAN DFPT permittivity and Born charges with their ground state (32 atoms, 24 k-points, further k-points of its own for the field's response): 13 s on 16 vCPUs (AMD EPYC).", "Our DFT code, RPA@r²SCAN dielectric matrix at one q-point with its ground state (32 atoms, 2 k-points, 1,427 empty bands, 150 eV screening cutoff): 48 s on 16 vCPUs (AMD EPYC).", "Our DFT code, DD-RSH-CAM single point (32 atoms, 16 k-points): 78 s on 16 vCPUs (AMD EPYC).", "Its runs, timed or not, include those on the perfect crystal, and any on an element, but not those behind its hull of competing phases."]}}